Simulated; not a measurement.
{"formula": "C5H5ClCuN2O3", "space_group": "C2/c", "property": "Bader charges", "method": {"name": "r²SCAN+rVV10, with Bader's analysis of the density", "program": "our DFT code", "known_error": "In our tests on over 100 crystals, our DFT code's and VASP's mean charges of an element differed by 0.01 e in the median, and by about 0.3 e at most, in perchlorates, where our DFT code's match a calculation with all the electrons."}, "notes": ["Sites are numbered by element in the order of the structure's list, and are given only where an element's atoms differ by 0.05 e or more.", "A Bader charge is not an oxidation state: in a salt it's usually smaller, and in an alloy it also counts how the atoms share the space.", "Our own script averages the atoms' charges, and gives any maximum of the density on a bond between two like atoms of a non-metal or metalloid to those atoms.", "The remaining notes are on the crystal's structure and ground state.", "r²SCAN binds monovalent Cu in oxides too weakly against divalent Cu and the metal, by about 0.1 eV for each Cu atom in our test against measurement. So it makes Cu₂O unstable against CuO and Cu, though the real one is stable. r²SCAN binds monovalent Cu in halides too weakly against divalent Cu and the metal, by 0.3 to 0.5 eV for each Cu atom in our tests against measurement. So it makes the real CuCl, CuBr and CuI unstable, and halides with less Cu too stable.", "Without a U, the gap in r²SCAN+rVV10 of a compound with moments on an open d shell can be several times too narrow.", "r²SCAN+rVV10 can choose the wrong magnetic order, or give one to a crystal that really has none."], "caution": "The crystal's structure or ground state is in some doubt; see the notes after the results.", "values": {"mean_charges_e": {"Cu": 1.14, "C": 0.81, "O": -1.24, "N": -1.3, "H": 0.35, "Cl": -0.63}, "charges_of_unlike_sites_e": {"C1": 0.57, "C2": 0.53, "C3": 0.58, "C4": 0.6, "C5": 1.78, "H1": 0.17, "H2": 0.15, "H3": 0.15, "H4": 0.63, "H5": 0.63}, "mean_basin_volumes_Å3": {"Cu": 11.2, "C": 8.0, "O": 16.7, "N": 12.4, "H": 4.0, "Cl": 30.8}}, "structure": {"cell": {"a": 17.973, "b": 6.124, "c": 13.295, "beta": 104.48}, "sites": [["Cu", "8f", 0.1168, 0.0653, 0.1432], ["C", "8f", 0.0838, 0.2027, 0.9203], ["C", "8f", 0.0896, 0.1714, 0.8193], ["C", "8f", 0.1373, 0.1355, 0.4642], ["C", "8f", 0.1395, 0.1718, 0.3619], ["C", "8f", 0.1691, 0.2921, 0.5509], ["O", "8f", 0.1624, 0.2289, 0.64], ["O", "8f", 0.2002, 0.4622, 0.5327], ["O", "8f", 0.2321, 0.2052, 0.1719], ["N", "8f", 0.1087, 0.0494, 0.9919], ["N", "8f", 0.1165, 0.0166, 0.2907], ["H", "8f", 0.0598, 0.35, 0.9444], ["H", "8f", 0.0738, 0.299, 0.7611], ["H", "8f", 0.1609, 0.3241, 0.3385], ["H", "8f", 0.227, 0.3404, 0.131], ["H", "8f", 0.2333, 0.2683, 0.76], ["Cl", "8f", 0.0377, 0.3508, 0.1321]], "relaxed_in": "r²SCAN+rVV10", "starting_structure": "a measured one from the Crystallography Open Database"}, "ground_state": {"method": "r²SCAN+rVV10", "program": "our DFT code", "energy_above_hull_meV_per_atom": 198, "magnetic_order": "antiferromagnetic", "kind_of_order_is_decided_in_this_method": false}, "notes_on_the_results": {"notes": ["The remaining notes are on the crystal's structure and ground state.", "Its volume ends 6% smaller than in the measured structure from which it began. The calculation leaves out thermal and zero-point expansion.", "The magnetic order is undecided, since the lowest states are too close to rank with confidence.", "The gap depends on the order: in r²SCAN+rVV10 and on the same k-points, another state, with a net moment of 0.5 μB per formula unit, has a gap that is 0.06 eV narrower."]}, "run_times": {"this_property": ["Our DFT code, r²SCAN+rVV10 single point with Bader charges (68 atoms, 60 k-points, spin-polarised): 3.5 min on 16 vCPUs (AMD EPYC)."]}}